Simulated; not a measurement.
{"formula": "Ca2Ir2Zn3Al", "space_group": "Cm", "property": "relaxed structure and formation energy", "method": {"name": "r²SCAN", "program": "our DFT code", "known_error": "On alloys and other crystals with few anions or none in our tests, it missed measured formation enthalpies by 0.05 eV per atom and volumes by 1.5% on average. Its competing phases and elements may have used any of our builds. Put on one zero, their energies agreed within 0.13 meV per atom in nine of ten, but about one magnetic run in fifty ended in another state."}, "notes": ["A learned potential took the relaxation's first steps, and DFT finished it. No distortion of lower symmetry was looked for, except any that an order of spins or orbitals brings, so the crystal may be unstable against one.", "The values with spin–orbit coupling rest on a further run, with no atom moved. All the others leave it out. In our tests on six compounds, our DFT code and VASP differed by 0.01 eV per atom on average in the coupling's effect on the formation energy.", "The hull is built from a list of measured and predicted phases of these elements, in the same method. Most of those were relaxed by a learned potential and then loosely by DFT, which in a few left the potential's cell as it was.", "In our tests the cohesive energies of 22 transition metals missed by 0.4 eV per atom on average, and a compound carries its elements' errors in proportion.", "The states at the Fermi level are averaged over about 0.1 eV.", "A label such as Ca1 counts that element's sites, in the structure's order.", "The formation energy is relative to fcc Ca, fcc Ir, hcp Zn and fcc Al.", "Our list of phases has no other structure of this formula, so none was compared."], "structure": {"cell": {"a": 10.495, "b": 4.102, "c": 7.185, "beta": 90.43}, "sites": [["Ca", "2a", 0, 0, 0], ["Ca", "2a", 0.1184, 0, 0.5045], ["Ir", "2a", 0.2766, 0, 0.0088], ["Ir", "2a", 0.8341, 0, 0.5068], ["Zn", "2a", 0.398, 0, 0.6961], ["Zn", "2a", 0.4016, 0, 0.3171], ["Zn", "2a", 0.7133, 0, 0.8112], ["Al", "2a", 0.7324, 0, 0.1946]], "relaxed_in": "r²SCAN", "before_relaxation": {"source": "a calculated one from the Open Quantum Materials Database", "space_group": "Cm", "cell": {"a": 10.438, "b": 4.172, "c": 7.143, "beta": 90.18}, "sites": [["Ca", "2a", 0, 0, 0], ["Ca", "2a", 0.1285, 0, 0.5023], ["Ir", "2a", 0.2776, 0, 0.0106], ["Ir", "2a", 0.8421, 0, 0.5027], ["Zn", "2a", 0.4067, 0, 0.6959], ["Zn", "2a", 0.4158, 0, 0.3143], ["Zn", "2a", 0.7121, 0, 0.809], ["Al", "2a", 0.7292, 0, 0.1942]]}}, "values": {"formation_energy_eV_per_atom": -0.487, "energy_above_hull_meV_per_atom": 100, "cohesive_energy_eV_per_atom": 3.79, "band_gap_eV": 0.0, "states_at_fermi_level_per_eV_per_atom": 0.44, "unenhanced_sommerfeld_coefficient_mJ_per_K2_per_mol_of_atoms": 1.03, "density_g_per_cm3": 7.39, "volume_Å3_per_atom": 19.33, "magnetic_order": "none", "formation_energy_with_spin_orbit_eV_per_atom": -0.471, "band_gap_with_spin_orbit_eV": 0.0, "states_at_fermi_level_with_spin_orbit_per_eV_per_atom": 0.46, "dimensions_of_bonding": 3, "is_polar": true, "nearest_neighbours_Å": {"Ir–Al": 2.48, "Ir–Zn": 2.54, "Ca–Ir": 2.9}, "neighbours": {"Ca1": "3 Ir (1 at 2.90 and 2 at 3.12 Å), 3 Al (1 at 3.15 and 2 at 3.47 Å), 7 Zn at 3.18 to 3.33 Å and 2 Ca at 3.78 and 3.82 Å", "Ca2": "3 Ir (1 at 2.98 and 2 at 3.05 Å), 8 Zn at 3.17 to 3.39 Å, 2 Al at 3.26 Å and 2 Ca at 3.78 and 3.82 Å", "Ir1": "2 Al at 2.49 Å, 4 Zn (1 at 2.57, 2 at 2.58 and 1 at 2.59 Å) and 3 Ca (1 at 2.90 and 2 at 3.12 Å)", "Ir2": "1 Al at 2.48 Å, 5 Zn (1 at 2.54, 2 at 2.55 and 2 at 2.56 Å) and 3 Ca (1 at 2.98 and 2 at 3.05 Å)", "Zn1": "3 Ir (2 at 2.55 and 1 at 2.59 Å), 3 Zn (1 at 2.72 and 2 at 2.94 Å) and 5 Ca (2 at 3.18, 1 at 3.23 and 2 at 3.39 Å)", "Zn2": "3 Ir (2 at 2.56 and 1 at 2.57 Å), 1 Zn at 2.72 Å, 2 Al at 2.85 Å and 5 Ca (2 at 3.24, 1 at 3.27 and 2 at 3.34 Å)", "Zn3": "3 Ir (1 at 2.54 and 2 at 2.58 Å), 1 Al at 2.76 Å, 2 Zn at 2.94 Å and 5 Ca (2 at 3.17, 1 at 3.29 and 2 at 3.33 Å)", "Al": "3 Ir (1 at 2.48 and 2 at 2.49 Å), 3 Zn (1 at 2.76 and 2 at 2.85 Å) and 5 Ca (1 at 3.15, 2 at 3.26 and 2 at 3.47 Å)"}, "lowest_mixture_of_other_formulas": [{"formula": "Ca2IrZn3", "space_group": "P6_3/mmc", "share_of_atoms": 0.75, "formation_energy_eV_per_atom": -0.436, "structure_is_from": "Alexandria"}, {"formula": "IrAl", "space_group": "Pm-3m", "share_of_atoms": 0.25, "formation_energy_eV_per_atom": -1.037, "structure_is_from": "the Materials Project"}], "energy_above_that_mixture_meV_per_atom": 100}, "notes_on_the_results": {"notes": ["No lower state came from starting with parallel or opposed spins."]}, "run_times": {"relaxation_and_ground_state": ["The learned potential PET-MAD, first guess at the structure, which DFT may not use (8 atoms): 19 s on 4 vCPUs (AMD EPYC).", "Our DFT code, r²SCAN single point, 9 runs (8 atoms): from 19 s (225 k-points, light settings) to 51 s (225 k-points, spin-polarised, light settings) on 4 vCPUs (Intel Xeon), summing to 5.2 min.", "Our DFT code, r²SCAN single point, 5 runs: from 10 s (8 atoms, 576 k-points) to 40 s (16 atoms, 120 k-points, spin-polarised, light settings) on 16 vCPUs, summing to 1.8 min.", "Our DFT code, r²SCAN relaxation (8 atoms, 240 k-points, 6 steps): 25 s on 16 vCPUs (Intel Xeon).", "Our DFT code, r²SCAN single point with band energies (8 atoms, 288 k-points, bands at 377 k-points): 28 s on 16 vCPUs (Intel Xeon).", "Our DFT code, r²SCAN single point with density of states (8 atoms, 108 k-points, 864-point k-mesh for the density of states): 25 s on 16 vCPUs (Intel Xeon).", "Our DFT code, r²SCAN+SOC single point with density of states (8 atoms, 108 k-points, 864-point k-mesh for the density of states): 24 s on 16 vCPUs (AMD EPYC).", "Together these used 77 vCPU-minutes."]}}